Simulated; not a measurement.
{"formula": "La2Rh6B", "space_group": "Fm-3m", "property": "plasma frequency and Fermi velocity", "method": {"name": "r²SCAN", "program": "The DFT code and BoltzTraP2 26.3.1", "known_error": "In our tests on 28 metals, its plasma frequencies missed the measured ones by 13% in the median and were mostly too high, most of all in the magnets Fe and FeSn, at 1.7 and 2.6 times the measured."}, "notes": ["BoltzTraP2 interpolated the bands from 328 irreducible k-points. The sums over the Fermi surface are at 300 K, without spin–orbit coupling. The plasma frequency is Drude's, unscreened. All electrons are taken to have one mean free path λ, which isn't calculated. Correlations that make electrons heavier are left out."], "structure": {"cell": {"a": 8.351}, "sites": [["La", "8c", 0.25, 0.25, 0.25], ["Rh", "24e", 0.2559, 0, 0], ["B", "4a", 0, 0, 0]], "relaxed_in": "r²SCAN", "starting_structure": "a calculated one from the Alexandria database"}, "values": {"plasma_frequency_eV": 5.37, "rms_fermi_velocity_1e5_m_per_s": 4.76, "resistivity_times_mean_free_path_1e-16_ohm_m2": 8.65}, "ground_state": {"method": "r²SCAN", "program": "dft", "energy_above_hull_meV_per_atom": 34, "magnetic_order": "none"}, "notes_on_the_results": {"notes": ["On their own k-mesh, these sums have 0.79 states per eV and atom at the Fermi level."]}, "run_times": {"this_property": ["r²SCAN single point with band energies, 3 runs (9 atoms, 7×7×7 k-mesh): from 10 s (bands at 29 k-points) to 19 s (bands at 145 k-points) on 4 vCPUs (AMD EPYC), summing to 42 s.", "r²SCAN single point with band energies, 4 runs (9 atoms, 7×7×7 k-mesh): from 11 s (bands at 328 k-points) to 18 s (bands at 320 k-points) on 16 vCPUs (AMD EPYC), summing to 56 s.", "BoltzTraP2, band interpolation and Boltzmann transport, 4 runs (9 atoms, 9 bands): from 6 s (29 irreducible k-points) to 12 s (328 irreducible k-points) on 4 vCPUs (AMD EPYC), summing to 34 s.", "Together these used 20 vCPU-minutes."]}}